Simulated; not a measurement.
{"formula": "PbVO3Cl", "space_group": "Pnma", "property": "relaxed structure and ground state", "method": {"name": "r²SCAN+D3", "program": "dft", "in_general": "The crystal is relaxed with density functional theory in a plane-wave PAW code, using r²SCAN+D3, with spin. That is r²SCAN, a meta-GGA functional, with the D3(BJ) correction for dispersion forces. DFT starts from a learned potential's guess (PET-MAD or PET-OMat) where that lies near the starting structure, and from the starting structure too where the guess goes far. A few collinear magnetic orders are tried wherever a moment survives, and the relaxation keeps the starting symmetry unless such an order lowers it. All this is at 0 K, for perfectly ordered crystals, without zero-point energy, spin–orbit coupling or a Hubbard U. D3 adds an attraction between pairs of atoms, whose strength goes by their elements and their numbers of neighbours. It is used with Becke–Johnson damping and without its three-body term. D4 has one, but its pair terms differ too, since they depend on charges and have other fitted numbers. In the binding between layers, chains or molecules, that difference outweighed the triples in about half of 38 crystals that we compared. For some elements the pairs' strength can change abruptly with the number of neighbours, which put steps of up to 75 meV per atom in the energies of their measured crystals as we scaled the cells. Such steps turned up with Cr, Mn, Fe, Co, Ni, Ge, Mo, Tc, Ru, Pd, In, Sn, W, Re, Tl and Pb, though seldom with some of them.", "caveats": ["Spin–orbit coupling, which is left out, may narrow this gap. In our tests on 186 insulators with lead, pooled over methods from PBE and r²SCAN to hybrids and G₀W₀, it took 0.3 eV off the gap in the median, and up to 1.4."]}, "notes": ["The dispersion term of r²SCAN+D3 can change abruptly with an atom's number of neighbours. As we scaled measured crystals' cells, this put steps of up to 6 meV per atom in the energies of some with Pb. We didn't check this crystal or its elements' references for such a step. One could make its cell and energy wrong."], "structure": {"cell": {"a": 10.058, "b": 5.251, "c": 7.136}, "sites": [["Pb", "4c", 0.1719, 0.25, 0.1086], ["V", "4c", 0.0283, 0.25, 0.5686], ["O", "4c", 0.14, 0.25, 0.7295], ["O", "8d", 0.0883, 0.0068, 0.3871], ["Cl", "4c", 0.3948, 0.25, 0.4469]], "relaxed_in": "r²SCAN+D3", "starting_structure": "a measured one from the Crystallography Open Database", "before_relaxation": {"space_group": "Pnma", "cell": {"a": 10.022, "b": 5.287, "c": 7.171}, "sites": [["Pb", "4c", 0.1701, 0.25, 0.1154], ["V", "4c", 0.0274, 0.25, 0.5681], ["O", "4c", 0.1401, 0.25, 0.7284], ["O", "8d", 0.0892, 0.0084, 0.3867], ["Cl", "4c", 0.3951, 0.25, 0.447]]}}, "values": {"volume_Å3_per_atom": 15.7, "density_g_per_cm3": 6.02, "formation_energy_eV_per_atom": -2.104, "band_gap_eV": 2.34, "least_direct_gap_eV": 2.43, "magnetic_order": "none"}, "measured": ["Measured at 153 K: a = 10.022 Å, b = 5.287 Å and c = 7.171 Å (Sahin and Emirdag-Eanes, Zeitschrift für Kristallographie - New Crystal Structures 222, 159, 2007; COD 8102966). The relaxed volume is 0.8% smaller. In the measured cell, the relaxed fractional coordinates put every atom within 0.06 Å of its measured place."], "notes_on_the_results": {"notes": ["Relaxed PbVO₃Cl: space group Pnma, 24 atoms in the primitive cell, 15.70 Å³ per atom, 6.02 g/cm³", "Neighbours: Pb has 3 O (2 at 2.51 and 1 at 2.72 Å) and 4 Cl (1 at 2.81, 2 at 2.95 and 1 at 3.29 Å) [4 more O at 3.18 to 3.35 Å]. V has 5 O (1 at 1.61, 2 at 1.81 and 2 at 1.92 Å) [VO₅ square pyramid]. O1 has 1 V at 1.61 Å and 1 Pb at 2.72 Å (V–O–Pb 142°). O2 has 2 V at 1.81 and 1.92 Å (100° apart) and 1 Pb at 2.51 Å. Cl has 4 Pb (1 at 2.81, 2 at 2.95 and 1 at 3.29 Å). The shortest V–V distance is 2.86 Å and Pb–V 3.59 Å.", "The strongest bonds, judged by their lengths, form layers, and the shortest contact between those is Pb–O at 3.18 Å.", "DFT ends in this structure both from the starting structure and from a learned potential's guess.", "Formation energy: −2.104 eV per atom, from fcc Pb (space group Fm-3m), bcc V (space group Im-3m), O₂ molecules and Cl₂ molecules.", "Magnetism: no moments survive from a start with parallel spins.", "Band gap (r²SCAN+D3): 2.34 eV, indirect, from Γ to the zone-boundary point k = (0.5, 0, 0.5). The least direct gap is 2.43 eV, at Γ. Spin–orbit coupling, which is left out, may narrow this gap. In our tests on 186 insulators with lead, pooled over methods from PBE and r²SCAN to hybrids and G₀W₀, it took 0.3 eV off the gap in the median, and up to 1.4. Here k is in the reciprocal axes of the conventional cell."]}, "run_times": {"this_calculation": ["The learned potential PET-OMat, first guess at the structure, which DFT may not use (24 atoms): 11 s on 4 vCPUs (AMD EPYC).", "r²SCAN+D3 single point, 2 runs (24 atoms, 36 k-points, spin-polarised): 56 s each on 4 vCPUs (Intel Xeon).", "r²SCAN+D3 relaxation, 2 runs (24 atoms): 9 s (36 k-points, 9 steps) and 20 s (108 k-points, 2 steps) on 16 vCPUs.", "r²SCAN+D3 relaxation, 2 runs (24 atoms, 16 k-points, 5 steps): 16 to 23 s each on 4 vCPUs.", "r²SCAN+D3 single point with band energies, 2 runs (24 atoms, 36 k-points): 8 s (bands at 64 k-points) and 11 s (bands at 54 k-points) on 16 vCPUs (AMD EPYC).", "r²SCAN+D3 single point with band energies (24 atoms, 36 k-points, bands at 10 k-points): 12 s on 4 vCPUs (AMD EPYC).", "s-dftd3, D3 dispersion energies at several volumes (24 atoms): 1 s on 4 vCPUs (AMD EPYC).", "Together these used 24 vCPU-minutes."]}}